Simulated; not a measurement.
{"formula": "CaYB12", "space_group": "Fm-3m", "property": "electric field gradients and quadrupole couplings", "method": {"name": "r²SCAN", "program": "dft", "known_error": "In our tests on 74 crystals, 83 quadrupole couplings of various elements lay typically 10% from the measured ones, and within 25% four times in five, though small ones can be far off."}, "notes": ["The gradients are for atoms at rest. Vzz is the tensor's principal value of largest size. A coupling is the size of eQVzz/h, for the isotope's tabulated quadrupole moment Q (Stone, IAEA, INDC(NDS)-0833, 2021)."], "values": {"sites": {"Ca": {"Vzz_1e21_V_per_m2": 0.0}, "Y": {"Vzz_1e21_V_per_m2": 0.0}, "B": {"Vzz_1e21_V_per_m2": -1.22, "asymmetry": 0.09, "Vzz_axis": "along ⟨100⟩ (towards a neighbouring B)", "isotope": "11B", "quadrupole_coupling_size_MHz": 1.2, "highest_NQR_line_MHz": 0.6}}}, "structure": {"cell": {"a": 8.217}, "sites": [["Ca", "4a", 0, 0, 0], ["Y", "4b", 0.5, 0.5, 0.5], ["B", "48g", 0.1001, 0.25, 0.25]], "relaxed_in": "r²SCAN", "starting_structure": "a calculated one from the Alexandria database"}, "ground_state": {"method": "r²SCAN", "program": "dft", "energy_above_hull_meV_per_atom": 1, "magnetic_order": "none"}, "notes_on_the_results": {"notes": ["Among the atoms of B, Vzz lies along 3 different directions.", "By Löwdin's projections, B's p orbital along the axis of Vzz holds 0.94 electrons, and the two across it 0.79 each on average. These counts move charge from anions to cations, so they compare only between sites with like neighbours, and to about 0.03 electron. In our tests an imbalance of under 0.2 electron followed the gradient poorly."]}, "run_times": {"this_property": ["r²SCAN single point with electric field gradients, 2 runs (14 atoms): 5 s (9×9×9 k-mesh) and 7 s (11×11×11 k-mesh) on 4 vCPUs (AMD EPYC).", "r²SCAN single point (14 atoms, 9×9×9 k-mesh): 7 s on 4 vCPUs (AMD EPYC).", "Together these used 76 vCPU-seconds."]}}